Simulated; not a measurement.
{"formula": "Sr2MgGe2O7", "space_group": "P-42_1m", "property": "point defect", "of": {"defect": "Al on Mg's site"}, "method": {"name": "HSE06 supercell at one k-point, with the atoms held where r²SCAN left them after a search in PBEsol, and corrected for its size", "program": "VASP 6.6.1, with our DFT code for the band gap and the permittivities, and pydefect 0.10.1 for the correction", "known_error": "Twenty donors' levels were 0.13 eV from measured ones on average, but the eight deeper than 0.1 eV were 0.3 off and the worst 1.2."}, "notes": ["Charges from +1 to −1 were calculated, in a supercell of 48 atoms whose images lie 9.8 Å apart. There, at one mean-value k-point, away from Γ, VASP relaxed eleven defect structures with PBEsol, and then, with r²SCAN, the best at each charge that the defect held. A relaxation stops, often at its first step in the second functional, once it is predicted to gain under 4 meV more in the first or 8 meV in the second, and that gain is counted. One that runs out of steps may have up to 50 meV left. The size correction (after Kumagai and Oba) uses a static permittivity of 7.1 to 9.6 by axis.", "Only the nearest neighbours are listed, so longer bonds may be left out.", "The remaining notes are on the crystal's structure and ground state.", "The gap in r²SCAN is typically 20 to 30% too narrow, by our tests."], "caution": "Some of these results are doubtful; see the notes after them.", "structure": {"cell": {"a": 8.175, "c": 5.318}, "sites": [["Sr", "4e", 0.1652, 0.6652, 0.4917], ["Mg", "2a", 0, 0, 0], ["Ge", "4e", 0.3572, 0.8572, 0.0505], ["O", "2c", 0, 0.5, 0.817], ["O", "4e", 0.3615, 0.8615, 0.7261], ["O", "8f", 0.0816, 0.1783, 0.7949]], "relaxed_in": "r²SCAN", "starting_structure": "a calculated one from the Materials Project"}, "values": {"host_band_gap_eV": 5.49, "stable_charges": null, "transition_levels": [{"charges": "+1/-1", "above_valence_band_eV": null, "below_conduction_band_eV": null}]}, "ground_state": {"method": "r²SCAN", "program": "our DFT code", "energy_above_hull_meV_per_atom": 0, "magnetic_order": "none"}, "notes_on_the_results": {"notes": ["VASP then ran HSE06 on three of the defect's structures and on the perfect cell, with the atoms held. Those are the states that were stable in r²SCAN or might become so, and the hybrid hasn't tested any other charge. The valence-band top is the perfect cell's highest level, moved by r²SCAN's step from its k-point to the true top, and the gap of 5.5 eV is HSE06's by our DFT code.", "As the Fermi level rises through the gap, the defect's charge seems to go from +1 to −1. (+1/−1) isn't settled: at a charge of 0, the study in r²SCAN, with self-interaction taken out, traps its electron, and the hybrid binds it less than that study does, and by under 0.6 eV if at all, on a structure from that study. Whatever that state's energy, the charges +1 and −1 cross 5.05 eV above the valence-band top and 0.44 eV below the conduction-band bottom, so the donor level is at least that deep. The charge of −1 may not be stable at all, since the state at a charge of 0 may lie lower.", "Counting from the valence-band top, the study from r²SCAN's energies, in the same gap, has (+1/0) at 4.61 eV; (0/−1) unsettled at 5.33 eV. That study's energy at a charge of 0 isn't plain r²SCAN's, whose self-interaction tends to spread a carrier. The trapped electron's energy is taken from its orbital, as calculated in the same structure without that carrier. Not all of that study's levels are settled.", "At a charge of +1, it has 4 O at 1.77 Å, where Mg had 4 O at 1.94 Å. At a charge of −1, it has 4 O at 1.72 to 1.81 Å, where Mg had 4 O at 1.94 Å, and lies 0.3 Å off the site, and one O atom has moved 1.1 Å off its site.", "With self-interaction taken out, the study in r²SCAN traps an electron 0.88 eV from the conduction-band bottom, at a charge of 0. Methods can differ by half an eV or more on such a carrier, even on one structure.", "These further numbers aren't settled. A state at a charge of 0 isn't counted, since a carrier is bound less than in r²SCAN with its self-interaction taken out. If it is counted, then by HSE06's own states, at +1, 0 and −1, the metastable (+1/0) lies 0.01 eV below the conduction-band bottom.", "HSE06 often makes so wide a gap too narrow, by a few tenths of an eV or, in the widest, by over 2 eV, so levels may lie further from one edge or both than is given, and one just inside the true gap may be missed."]}, "run_times": {"this_property": ["Our DFT code, r²SCAN single point (24 atoms, 24 k-points): 16 s on 4 vCPUs (AMD EPYC).", "Our DFT code, HSE06 single point with band energies (24 atoms, 16 k-points, bands at 2 k-points): 69 s on 16 vCPUs (AMD EPYC).", "Our DFT code, r²SCAN single point with band energies (24 atoms, 54 k-points, bands at 4 k-points): 33 s on 4 vCPUs (AMD EPYC).", "Our DFT code, r²SCAN DFPT Γ-point phonons, permittivity and Born charges with their ground state (24 atoms, 24 k-points, further k-points of its own for the field's response): 78 s on 16 vCPUs (AMD EPYC).", "pydefect, finite-size charge corrections, 15 runs: 2 to 3 s each on 4 vCPUs (AMD EPYC), summing to 35 s.", "Its runs, timed or not, include those on the perfect crystal, and the semilocal search for the defect's structures."]}}